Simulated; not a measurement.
{"formula": "K3FeV2O8", "space_group": "P-3m1", "property": "relaxed structure and formation energy", "method": {"name": "r²SCAN+U (U = 2.5 eV on Fe and 1 eV on V)", "program": "dft", "known_error": "On oxides and halides with a U in our tests, it missed measured formation enthalpies by 0.03 eV per atom and volumes by 1% on average. Its competing phases and elements may have used any of our builds. Put on one zero, their energies agreed within 0.13 meV per atom in nine of ten, but about one magnetic run in fifty ended in another state."}, "notes": ["A learned potential took the relaxation's first steps, and DFT finished it. No distortion of lower symmetry was looked for, except any that an order of spins or orbitals brings, so the crystal may be unstable against one.", "The hull is built from a list of measured and predicted phases of these elements, in the same method. Most of those were relaxed by a learned potential and then loosely by DFT, which in a few left the potential's cell as it was.", "The energies of the metals with a U, and of O₂, F₂ and Cl₂, each have a shift that is fitted to measured formation enthalpies.", "A label such as K1 counts that element's sites, in the structure's order.", "The formation energy is relative to bcc K, Fe's fitted energy, V's fitted energy and O₂'s fitted energy.", "Our list of phases has no other structure of this formula, so none was compared.", "In our tests on oxides, the gap in r²SCAN with a U missed measured ones by 0.5 eV on average, and was about as often too wide as too narrow.", "r²SCAN+U can choose the wrong magnetic order, or give one to a crystal that really has none."], "caution": "Some of these results are doubtful; see the notes after them.", "values": {"formation_energy_eV_per_atom": -2.289, "energy_above_hull_meV_per_atom": 0, "band_gap_eV": 2.37, "gap_is_direct": false, "least_direct_gap_eV": 2.43, "density_g_per_cm3": 3.28, "volume_Å3_per_atom": 14.58, "magnetic_order": "ferromagnetic", "kind_of_order_is_decided_in_this_method": false, "net_moment_μB_per_formula_unit": 5.0, "dimensions_of_bonding": 3, "is_polar": false, "nearest_neighbours_Å": {"V–O": 1.65, "Fe–O": 2.03, "K–O": 2.57}, "neighbours": {"K1": "12 O (6 at 2.98 and 6 at 3.27 Å)", "K2": "10 O (1 at 2.57, 6 at 2.83 and 3 at 3.03 Å)", "Fe": "6 O at 2.03 Å [FeO₆ octahedron]", "V": "4 O (1 at 1.65 and 3 at 1.74 Å) [VO₄ tetrahedron]", "O1": "1 V at 1.65 Å and 4 K (1 at 2.57 and 3 at 3.27 Å)", "O2": "1 V at 1.74 Å, 1 Fe at 2.03 Å (V–O–Fe 164°) and 4 K (2 at 2.83, 1 at 2.98 and 1 at 3.03 Å)"}, "shortest_distances_of_other_pairs_Å": {"K–V": 3.16, "K–Fe": 3.54, "Fe–V": 3.73}, "lowest_mixture_of_other_formulas": [{"formula": "K5V3O10", "space_group": "P4_12_12", "share_of_atoms": 0.643, "formation_energy_eV_per_atom": -2.408, "structure_is_from": "the Materials Project"}, {"formula": "Fe2O3", "space_group": "R-3c", "share_of_atoms": 0.179, "formation_energy_eV_per_atom": -1.703, "structure_is_from": "the Materials Project"}, {"formula": "KVO3", "space_group": "Pbcm", "share_of_atoms": 0.179, "formation_energy_eV_per_atom": -2.426, "structure_is_from": "the Materials Project"}], "energy_above_that_mixture_meV_per_atom": -4}, "structure": {"cell": {"a": 5.654, "c": 7.372}, "sites": [["K", "1a", 0, 0, 0], ["K", "2d", "1/3", "2/3", 0.3154], ["Fe", "1b", 0, 0, 0.5], ["V", "2d", "1/3", "2/3", 0.7437], ["O", "2d", "1/3", "2/3", 0.967], ["O", "6i", 0.1671, 0.8329, 0.662]], "relaxed_in": "r²SCAN+U (U = 2.5 eV on Fe and 1 eV on V)", "before_relaxation": {"source": "a guess, made by putting other elements into another crystal's structure, and relaxing or resizing it with learned potentials", "space_group": "P-3m1", "cell": {"a": 5.658, "c": 7.431}, "sites": [["K", "1a", 0, 0, 0], ["K", "2d", "1/3", "2/3", 0.3137], ["Fe", "1b", 0, 0, 0.5], ["V", "2d", "1/3", "2/3", 0.7425], ["O", "2d", "1/3", "2/3", 0.966], ["O", "6i", 0.1666, 0.8334, 0.6611]]}}, "notes_on_the_results": {"notes": ["The lowest orders that were compared lie within 1 meV per magnetic atom of each other, so in this method the crystal would order only below about 10 K, if at all, unless other pairs of spins couple more strongly.", "Through its 6 O, Fe shares corners with 6 V. Through its 4 O, V shares corners with 3 Fe. That count leaves out K.", "The relaxed crystal is itself among the listed phases, one built by analogy with a form of K₃ScV₂O₈.", "The magnetic order is undecided, since the lowest states are too close to rank with confidence.", "The gap depends on the order: in r²SCAN+U and on the same k-points, another state, with opposed spins and no net moment, has a gap that is 0.17 eV wider.", "Occupations of the d shells' natural orbitals, out of 1 for each spin, with U = 2.5 eV on Fe and 1 eV on V: Fe, majority 0.99 × 5 and minority 0.23 × 2, 0.10, 0.09 × 2; V, majority 0.38, 0.35 × 2, 0.30 × 2 and minority 0.37, 0.34 × 2, 0.29 × 2.", "The band gap is indirect, from M to Γ. Both edges of the gap belong to the minority spin. The least direct gap within one spin lies at Γ."]}, "run_times": {"relaxation_and_ground_state": ["The learned potential PET-OMat, first guess at the structure, which DFT may not use (14 atoms): 6 s on 4 vCPUs (AMD EPYC).", "r²SCAN+U single point, 5 runs (spin-polarised): from 7 s (14 atoms, 48 k-points) to 33 s (28 atoms, 32 k-points, light settings) on 4 vCPUs (Intel Xeon), summing to 79 s.", "r²SCAN+U single point, 5 runs (spin-polarised): from 7 s (28 atoms, 24 k-points, light settings) to 20 s (28 atoms, 144 k-points) on 16 vCPUs, summing to 54 s.", "r²SCAN+U relaxation (14 atoms, 48 k-points, spin-polarised, 7 steps): 8 s on 16 vCPUs (Intel Xeon).", "r²SCAN+U single point (14 atoms, 48 k-points, light settings): 9 s on 4 vCPUs (Intel Xeon).", "r²SCAN+U single point with band energies, 2 runs (14 atoms, 288 k-points, spin-polarised): 9 s (bands at 13 k-points) and 12 s (bands at 38 k-points) on 16 vCPUs (Intel Xeon).", "Together these used 28 vCPU-minutes."]}}